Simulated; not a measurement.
{"formula": "Tl3DyAs2O6", "space_group": "P-3m1", "property": "band gap", "method": {"name": "HSE06, without phonons or spin–orbit coupling, but for the values that name the coupling", "program": "our DFT code", "known_error": "In our tests on 56 compounds of Tl, Pb or Bi, HSE06 without spin–orbit coupling missed the measured gap by 0.5 eV on average, and was usually too wide."}, "notes": ["Real 4f levels can lie within the gap, and absorb light below it.", "In our tests on 16 gaps under 4 eV, HSE06 with the coupling was 0.2 eV narrower than measured on average, and it can be 1 eV narrower in an ionic crystal.", "The remaining notes are on the crystal's structure and ground state.", "Dy is calculated as trivalent, with its 4f electrons held in the core, so their moment and levels are left out. Its PAW file is pslibrary's, regenerated with an added f projector that was set by agreement with VASP.", "The ground state's values with spin–orbit coupling are our DFT code's without it, plus the changes that VASP finds in r²SCAN, since our DFT code can't add it with our PAW files that hold 4f electrons in the core."], "caution": "The crystal's structure or ground state is in some doubt; see the notes after the results.", "values": {"band_gap_eV": 3.49, "gap_type": "indirect, but nearly direct", "valence_top_at": "M", "conduction_bottom_at": "L", "least_direct_gap_eV": 3.51, "least_direct_gap_at": "M", "band_gap_with_spin_orbit_eV": 3.22, "least_direct_gap_with_spin_orbit_eV": 3.33}, "structure": {"cell": {"a": 5.928, "c": 7.262}, "sites": [["Tl", "1a", 0, 0, 0], ["Tl", "2d", "1/3", "2/3", 0.3223], ["Dy", "1b", 0, 0, 0.5], ["As", "2d", "1/3", "2/3", 0.7891], ["O", "6i", 0.1808, 0.8192, 0.6767]], "relaxed_in": "r²SCAN", "starting_structure": "a calculated one from the Alexandria database"}, "ground_state": {"method": "r²SCAN", "program": "our DFT code", "energy_above_hull_meV_per_atom": 16, "band_gap_eV": 2.93, "band_gap_with_spin_orbit_eV": 2.65, "magnetic_order_without_4f_moments": "none"}, "notes_on_the_results": {"notes": ["The gap with spin–orbit coupling is HSE06's, less the 0.27 eV that the coupling takes from the gap in VASP's r²SCAN on this structure. That is only an estimate, and may be too wide, since VASP's band edges weren't searched for. The least direct gap with it is estimated in the same way. The coupling can't be added in our DFT code, since our PAW files with 4f electrons in the core are only scalar-relativistic.", "The remaining notes are on the crystal's structure and ground state.", "The ground state's band edges weren't searched for again with spin–orbit coupling, so its gap with that may be too wide."]}, "run_times": {"this_property": ["Our DFT code, HSE06 single point with band energies (12 atoms, 4×4×4 k-mesh, bands at 2 k-points): 47 s on 16 vCPUs (Intel Xeon)."]}}